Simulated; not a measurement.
{"series": "Guests put into the same voids of amorphous W₅₀Si₂₀N₃₀, in which only the guest changes", "guest": "Sb", "host": "amorphous W₅₀Si₂₀N₃₀", "what": "One extra Sb atom, put in turn into each cell's roomiest void and the roomiest that lies 4.5 Å or more from that, and the lowest way that was found out of the place in which it comes to rest. That can be the site of a host atom, which it has pushed away. These are single hops, often uphill or with neighbours moving too, and not a path across the film.", "method": "Plane-wave PAW DFT in our DFT code, in neutral cells at the host's own lattice, with a Gaussian smearing of 0.1 eV and no vibrational terms. r²SCAN relaxed the atoms to about 0.025 eV/Å, and ran climbing-image elastic bands to 0.06, at the one k-point (¼, ¼, ¼) and without the program's default test that a top has only one unstable direction. Its energies are single points with a search for lower electronic states, on a shifted 2×2×2 mesh, with a smooth cutoff centred on 510 eV, and are extrapolated to no smearing. PBEsol and RPBE have the same structures, scaled to the host's volume in that functional, with no relaxation or search of their own, so a very low barrier can come out negative. They start from r²SCAN's state, or for a foreign guest from V to Ni afresh, with a moment on it.", "search": "The learned potential PET-MAD-S 1.6 let the guest fall, up to six times, to any lower state that it found within 2 Å or behind a barrier under 0.3 eV. It then pulled it in up to 16 directions until it rested in a well 2 Å or more away, and relaxed up to six of those paths. r²SCAN ran up to four of the lowest. From r²SCAN's start, another learned potential then made bands to up to 32 points around the guest, and r²SCAN ran up to three of the lowest. Where r²SCAN met a lower start, both searches proposed again from there, for up to six rounds in all. r²SCAN's lowest band from the last start that moves the guest 1.8 Å or more is given, with any that ends in a well preferred.", "definitions": "The solution energy is the cell's with the guest, less the host's and that of an atom of the guest's element. Where the host relaxed to a lower state once the guest was taken out, that state is the reference (host_settled_by_eV). The barrier is the path's top over its start, and the top over the element is the sum of those two. Any settling of the glass along the path counts in its top and end. Where the guest's resting place includes the chief moves of a still lower state, which the same cell reached once a guest was taken out in another run, that one is the reference (host_settled_in_another_run_by_eV). An element's reference is its crystal, relaxed in each functional: rhombohedral Sb. A rate is (kT/h) exp(−barrier/kT), with that prefactor assumed, for a guest that is already at the start. It ignores the hop back, and so is no rate of diffusion. Neighbours lie within 0.45 Å of the sum of the two covalent radii. Charges and volumes are Bader's, and are null where the program warned of unstable basins at or beside the guest, and for Be, whose charges proved erratic. Moments are Hirshfeld's, and in a host that is otherwise no magnet a small one on the cell alone may be an artefact. atoms_near lists those within 3.6 Å of the guest, by their x, y and z from it in Å. band is at the one k-point, and gives each image's distance of the guest from its start in Å, and its energy in eV. Of the other bands, an unfinished one was usually stopped as too high, so its top is no saddle, and one to no well ends under 0.05 eV below its top. band's_warnings are the program's own codes. estimated_change_at_a_relaxed_volume_eV comes from the pressures and the bulk modulus, and isn't included in any value.", "lab_check": "This missed its check. It rests on three loose measurements of Cu's activation energy, with a mark of 25% on average. The last probably includes the energy of solution, and our mean top over the element is 58% under it. We found no value that we could use for amorphous Ta–N, Ta–Si–N, Ti–Si–N, W–N or a carbide. In 32 scored cases in metallic glasses the same barrier was on average 53% off, and too low in all. So these single hops' barriers and rates shouldn't be taken for those of long-range diffusion. No solution energy was checked.", "known_errors": "Sites differ, so in nitrides and carbides a case's mean solution energy has a standard error of about 0.24 eV (34% of its typical size), and its mean barrier one of 0.23 eV (18%). In other hosts those are 0.16 eV (26%) and 0.18 eV (16%). A missed path leaves a barrier too high, and a missed site leaves a solution energy too high and usually its barrier too low. A settling of the glass that no run exposed counts as binding, and leaves a solution energy too low. The later rounds of the search lowered the first round's top by over 0.1 eV in 161 of 791 voids. In 5% of hops the motion across the top is chiefly the host's, so the barrier of the guest's own step may differ. In 15 cases, a search twice as hard from another seed moved 90 solution energies by a mean of 0.24 eV (31% of their mean size): 22 down and 14 up by over 0.1 eV, and at worst by 2.0. It moved 88 barriers by a mean of 0.29 eV (22% of their mean size): 22 down and 24 up by over 0.1 eV, and at worst by 2.5. It moved those 15 cases' mean barriers by a mean of 0.16 eV (12% of their mean size). Going from the one k-point to the mesh moved 1309 barriers of voids and vacancies by a mean of 0.05 eV (5% of their mean size), and a 3×3×3 mesh then moved 16 voids' barriers by a mean of 0.02 eV (1% of their mean size). VASP's r²SCAN, on the same structures, differed from 23 barriers by a mean of 0.005 eV (0.5% of their mean size). The test of a top's order left 13 voids' barriers unchanged, 12 of them in metallic glasses. Three more, in trial cells of nitrides, gave no comparison, as the repeat found a lower start. No larger cell was tried.", "note": "These cells have only 0.4 to 0.9 N beside each Si, against 2.2 to 3.2 in our W–Si–N glasses with more N. So fast a quench may leave too few Si–N bonds, and the effect on these values is untested.", "the_host": {"cells": "3 periodic cells with no surface, chosen from four or five for a low energy and no strong Bragg peak, though so small a cell can be partly ordered or demixed. Learned potentials quenched them from the melt (NEP89, under 1 GPa, at about 8 and 30 K/ps; PET-MAD-S 1.6 at about 200 K/ps), with springs to keep hot anions from pairing. The learned PET-MAD-S 1.6 annealed each briefly and kept whichever of 340 or more local disturbances, swaps of unlike atoms among them, lowered it, and r²SCAN relaxed it to about zero stress. Such a glass can still settle further, and a deposited film can be more porous, less pure or crystalline.", "atoms_in_a_cell": {"N": 33, "Si": 22, "W": 55}, "in_r²SCAN_without_spin": {"density_g_cm3": 13.04, "one_cell's_rough_bulk_modulus_GPa": 250, "states_at_the_Fermi_level_per_eV_and_atom": 0.35, "mean_Bader_charges_e": {"N": -1.6, "Si": 0.22, "W": 0.87}}}, "over_the_voids": {"solution_energy_eV": {"count": 6, "mean": {"r²SCAN": 1.39, "PBEsol": 1.04, "RPBE": 1.37}, "r²SCAN's_range": [0.84, 2.48], "r²SCAN's_standard_error": 0.24, "methods'_agreement_beyond_0.05_eV": {"on_each_member's_sign": {"agree": 6, "disagree": 0}, "on_each_pair's_order": {"agree": 6, "disagree": 8, "too_close_to_tell": 1}}}, "barrier_eV": {"count": 6, "mean": {"r²SCAN": 1.63, "PBEsol": 1.54, "RPBE": 1.51}, "r²SCAN's_range": [0.97, 2.57], "r²SCAN's_standard_error": 0.25, "methods'_agreement_beyond_0.05_eV": {"on_each_member's_sign": {"agree": 6, "disagree": 0}, "on_each_pair's_order": {"agree": 10, "disagree": 3, "too_close_to_tell": 2}}}, "top_over_the_element_eV": {"count": 6, "mean": {"r²SCAN": 3.02, "PBEsol": 2.58, "RPBE": 2.89}, "r²SCAN's_range": [2.29, 4.62], "r²SCAN's_standard_error": 0.39, "methods'_agreement_beyond_0.05_eV": {"on_each_member's_sign": {"agree": 6, "disagree": 0}, "on_each_pair's_order": {"agree": 14, "disagree": 0, "too_close_to_tell": 1}}}}, "voids": [{"cell": 1, "solution_energy_eV": {"r²SCAN": 2.48, "PBEsol": 1.54, "RPBE": 2.32}, "barrier_eV": {"r²SCAN": 2.14, "PBEsol": 2.2, "RPBE": 1.93}, "top_over_the_element_eV": {"r²SCAN": 4.62, "PBEsol": 3.73, "RPBE": 4.25}, "end_over_start_eV": {"r²SCAN": 2.06, "PBEsol": 2.11, "RPBE": 1.87}, "log10_of_the_hop's_rate_per_s": {"100 °C": {"r²SCAN": -16.0, "PBEsol": -16.8, "RPBE": -13.2, "spread": 3.6}, "400 °C": {"r²SCAN": -2.9, "PBEsol": -3.3, "RPBE": -1.3, "spread": 2.0}}, "in_r²SCAN": {"start's_distance_from_the_void_Å": 0.8, "at_the_start": {"neighbours": {"Si": {"count": 1, "shortest_Å": 2.84, "mean_Å": 2.84}, "W": {"count": 6, "shortest_Å": 2.6, "mean_Å": 2.77}}, "charge_e": -0.28, "volume_Å³": 20.2, "moment_μB": 0.0, "atoms_near": "W -2.03 0.38 -1.59; W 1.36 -1.64 1.69; W 2.10 1.75 0.49; W -0.04 -1.46 -2.38; W 2.50 -0.81 -1.01; N 2.64 -0.15 1.00; Si 0.89 2.19 -1.58; N 0.36 -0.27 2.82; W -1.85 -2.03 0.98; Si -0.01 2.49 1.89; Si -2.55 1.81 0.24; N -0.95 -2.90 -0.78"}, "host_atoms_displaced_over_1_Å_at_the_start": {"N": 1, "Si": 1}, "rise_in_the_cell's_pressure_on_insertion_GPa": 2.28, "estimated_change_at_a_relaxed_volume_eV": {"solution_energy": -0.08, "barrier": -0.11}, "at_the_top": {"neighbours": {"Si": {"count": 2, "shortest_Å": 2.66, "mean_Å": 2.77}, "W": {"count": 7, "shortest_Å": 2.69, "mean_Å": 2.98}}, "charge_e": -0.06, "volume_Å³": 20.6, "moment_μB": 0.0, "atoms_near": "Si -2.35 0.17 -1.23; W 2.57 0.05 -0.79; W -0.78 -2.19 1.54; W -2.48 0.73 1.09; W 0.78 2.24 -1.61; Si -0.89 0.06 2.73; N 1.30 -2.15 1.51; W 2.14 -0.52 2.09; Si 1.08 -0.36 -2.83; W 2.23 2.16 0.96; W -1.51 -1.43 -2.69; N 3.00 -1.88 -0.43; W -2.16 2.64 -1.08"}, "moving_most_across_the_top": "the guest", "at_the_end": {"neighbours": {"Si": {"count": 2, "shortest_Å": 2.84, "mean_Å": 2.85}, "W": {"count": 7, "shortest_Å": 2.69, "mean_Å": 2.88}}, "charge_e": -0.25, "volume_Å³": 21.0, "moment_μB": 0.0}, "jump_Å": 2.72, "neighbours_left_behind": 6, "other_atoms_that_moved_over_1_Å": ["Si 2.8"], "band": [[0.0, 0.0], [0.1, 0.16], [0.3, 0.33], [0.6, 0.46], [0.8, 0.97], [0.9, 1.27], [1.2, 1.65], [1.6, 1.8], [1.8, 1.76], [2.2], [2.7, 1.83]], "other_bands'_tops_eV": ["2.45", "1.86 (to no well)", "3.05 (unfinished)", "3.62 (unfinished)"], "moved_with_spin": false, "rise_in_the_cell's_pressure_from_start_to_top_GPa": 1.14}}, {"cell": 1, "doubts": ["Some of these results are doubtful; see the notes after them."], "solution_energy_eV": {"r²SCAN": 0.97, "PBEsol": 1.02, "RPBE": 1.02}, "barrier_eV": {"r²SCAN": 1.31, "PBEsol": 1.01, "RPBE": 1.11}, "top_over_the_element_eV": {"r²SCAN": 2.29, "PBEsol": 2.03, "RPBE": 2.13}, "end_over_start_eV": {"r²SCAN": 0.84, "PBEsol": 0.68, "RPBE": 0.67}, "log10_of_the_hop's_rate_per_s": {"100 °C": {"r²SCAN": -4.9, "PBEsol": -0.8, "RPBE": -2.1, "spread": 4.1}, "400 °C": {"r²SCAN": 3.3, "PBEsol": 5.6, "RPBE": 4.8}}, "host_settled_in_another_run_by_eV": {"r²SCAN": 1.07}, "in_r²SCAN": {"start's_distance_from_the_void_Å": 0.3, "at_the_start": {"neighbours": {"N": {"count": 1, "shortest_Å": 2.53, "mean_Å": 2.53}, "Si": {"count": 1, "shortest_Å": 2.9, "mean_Å": 2.9}, "W": {"count": 6, "shortest_Å": 2.66, "mean_Å": 2.96}}, "charge_e": 0.02, "volume_Å³": 21.3, "moment_μB": 0.0, "atoms_near": "N 2.16 1.25 0.38; W -1.25 -1.70 1.63; W -1.47 0.55 -2.21; W 2.68 -0.46 -0.55; Si -1.37 2.54 0.22; N 1.72 -2.27 -0.78; N -0.91 2.40 -1.53; N -2.57 -0.19 1.66; Si 0.16 1.14 2.86; W -0.19 -3.10 -0.60; W 1.05 2.74 1.18; Si 1.59 0.34 -2.75; W 1.67 -2.52 1.28; N -3.14 0.09 -1.24"}, "host_atoms_displaced_over_1_Å_at_the_start": {"N": 4, "Si": 3, "W": 1}, "rise_in_the_cell's_pressure_on_insertion_GPa": 4.64, "estimated_change_at_a_relaxed_volume_eV": {"solution_energy": -0.36, "barrier": -0.12}, "at_the_top": {"neighbours": {"Si": {"count": 2, "shortest_Å": 2.73, "mean_Å": 2.82}, "W": {"count": 4, "shortest_Å": 2.71, "mean_Å": 2.88}}, "charge_e": 0.01, "volume_Å³": 23.5, "moment_μB": 0.0}, "moving_most_across_the_top": "the guest", "at_the_end": {"neighbours": {"Si": {"count": 2, "shortest_Å": 2.53, "mean_Å": 2.72}, "W": {"count": 6, "shortest_Å": 2.73, "mean_Å": 2.91}}, "charge_e": -0.19, "volume_Å³": 22.6, "moment_μB": 0.0}, "jump_Å": 2.8, "neighbours_left_behind": 5, "other_atoms_that_moved_over_1_Å": ["Si 2.5", "N 1.3", "W 1.2"], "band": [[0.0, 0.0], [0.1, 0.29], [0.1, 0.26], [0.2, 0.75], [0.2, 1.23], [0.3, 1.23], [0.9, 1.41], [1.3, 1.4], [1.9], [2.6, 1.35], [2.8, 1.1]], "other_bands'_tops_eV": ["1.54"], "moved_with_spin": false, "rise_in_the_cell's_pressure_from_start_to_top_GPa": 0.68}, "notes_on_the_results": {"doubts": ["The guest was still finding lower places when its search ended, so fewer ways out of the last were tried."]}}, {"cell": 2, "solution_energy_eV": {"r²SCAN": 1.4, "PBEsol": 0.94, "RPBE": 1.36}, "barrier_eV": {"r²SCAN": 0.97, "PBEsol": 1.22, "RPBE": 1.03}, "top_over_the_element_eV": {"r²SCAN": 2.37, "PBEsol": 2.16, "RPBE": 2.39}, "end_over_start_eV": {"r²SCAN": 0.3, "PBEsol": 0.58, "RPBE": 0.46}, "log10_of_the_hop's_rate_per_s": {"100 °C": {"r²SCAN": -0.2, "PBEsol": -3.6, "RPBE": -1.0, "spread": 3.4}, "400 °C": {"r²SCAN": 5.9, "PBEsol": 4.0, "RPBE": 5.4, "spread": 1.9}}, "in_r²SCAN": {"start's_distance_from_the_void_Å": 1.2, "at_the_start": {"neighbours": {"Si": {"count": 3, "shortest_Å": 2.69, "mean_Å": 2.77}, "W": {"count": 6, "shortest_Å": 2.71, "mean_Å": 2.97}}, "charge_e": -0.06, "volume_Å³": 20.6, "moment_μB": 0.0, "atoms_near": "Si 0.48 2.31 -1.29; Si -1.80 1.32 1.50; W -0.91 -2.48 0.61; W 2.15 0.42 -1.68; W -2.05 1.79 -0.93; N 2.68 1.08 0.26; Si 0.53 -0.30 2.85; N -0.62 -2.44 -1.50; W 1.45 -2.10 -1.62; N 1.15 -2.79 0.34; N 0.94 -0.58 -3.02; W 1.94 1.62 2.01; W -2.39 -1.56 -1.53; N -3.25 0.20 -1.19; W -3.37 -0.49 0.78; W -0.34 3.39 0.87"}, "host_atoms_displaced_over_1_Å_at_the_start": {"Si": 1}, "rise_in_the_cell's_pressure_on_insertion_GPa": 2.36, "estimated_change_at_a_relaxed_volume_eV": {"solution_energy": -0.11, "barrier": -0.1}, "at_the_top": {"neighbours": {"Si": {"count": 2, "shortest_Å": 2.62, "mean_Å": 2.63}, "W": {"count": 4, "shortest_Å": 2.65, "mean_Å": 2.89}}, "charge_e": -0.02, "volume_Å³": 22.5, "moment_μB": 0.0, "atoms_near": "Si 2.25 -0.46 1.27; Si -2.01 1.70 0.01; W -1.16 -2.22 -0.85; W 1.70 2.04 0.71; W 0.83 -2.63 0.97; N 0.94 -2.57 -1.16; N 2.37 1.54 -1.08; W -0.89 2.23 2.15; W 1.94 0.60 -2.84; Si 0.12 2.31 -2.64; W -2.18 -2.24 1.58; W -3.51 -0.14 -0.68"}, "moving_most_across_the_top": "the guest", "at_the_end": {"neighbours": {"Si": {"count": 2, "shortest_Å": 2.61, "mean_Å": 2.67}, "W": {"count": 6, "shortest_Å": 2.74, "mean_Å": 2.85}}, "charge_e": -0.2, "volume_Å³": 21.8, "moment_μB": 0.0}, "jump_Å": 2.37, "neighbours_left_behind": 5, "other_atoms_that_moved_over_1_Å": ["Si 2.1", "Si 1.7"], "band": [[0.0, 0.0], [0.1, 0.09], [0.1, 0.36], [0.2, 0.87], [0.2, 0.91], [0.5, 0.73], [0.7, 0.7], [1.1, 0.77], [1.5, 1.0], [2.0, 0.64], [2.4, 0.36]], "other_bands'_tops_eV": ["1.00", "1.82", "1.83 (unfinished)", "2.31 (unfinished)", "2.29 (unfinished)"], "moved_with_spin": false, "rise_in_the_cell's_pressure_from_start_to_top_GPa": 0.99}}, {"cell": 2, "took_the_site_of_a_host_atom": "Si", "solution_energy_eV": {"r²SCAN": 1.52, "PBEsol": 0.8, "RPBE": 1.36}, "barrier_eV": {"r²SCAN": 1.3, "PBEsol": 1.46, "RPBE": 1.35}, "top_over_the_element_eV": {"r²SCAN": 2.82, "PBEsol": 2.26, "RPBE": 2.71}, "end_over_start_eV": {"r²SCAN": 0.91, "PBEsol": 1.17, "RPBE": 1.14}, "log10_of_the_hop's_rate_per_s": {"100 °C": {"r²SCAN": -4.7, "PBEsol": -6.9, "RPBE": -5.3, "spread": 2.2}, "400 °C": {"r²SCAN": 3.4, "PBEsol": 2.2, "RPBE": 3.1, "spread": 1.2}}, "in_r²SCAN": {"start's_distance_from_the_void_Å": 2.4, "at_the_start": {"neighbours": {"W": {"count": 6, "shortest_Å": 2.61, "mean_Å": 2.84}}, "charge_e": -0.16, "volume_Å³": 22.1, "moment_μB": 0.0}, "host_atoms_displaced_over_1_Å_at_the_start": {"N": 2, "Si": 1, "W": 1}, "rise_in_the_cell's_pressure_on_insertion_GPa": 2.83, "estimated_change_at_a_relaxed_volume_eV": {"solution_energy": -0.15, "barrier": 0.03}, "at_the_top": {"neighbours": {"W": {"count": 8, "shortest_Å": 2.63, "mean_Å": 2.89}}, "charge_e": -0.34, "volume_Å³": 22.3, "moment_μB": 0.0, "atoms_near": "N -2.45 -0.77 -0.20; W 2.52 0.58 0.49; W 0.77 2.02 -1.56; W -1.54 -0.81 -2.09; N -0.93 -1.10 2.37; W 0.90 -1.95 1.75; W 2.05 -1.12 -1.73; W 0.01 0.66 2.88; W -2.52 0.11 1.69; N -0.23 2.62 2.07; W 1.35 2.99 1.05"}, "moving_most_across_the_top": "the guest", "at_the_end": {"neighbours": {"N": {"count": 1, "shortest_Å": 2.55, "mean_Å": 2.55}, "W": {"count": 8, "shortest_Å": 2.65, "mean_Å": 2.86}}, "charge_e": -0.26, "volume_Å³": 21.3, "moment_μB": 0.0}, "jump_Å": 2.47, "neighbours_left_behind": 2, "other_atoms_that_moved_over_1_Å": ["W 1.0"], "band": [[0.0, 0.0], [0.1, 0.19], [0.1, 0.32], [0.3, 0.48], [0.6, 0.46], [0.7, 0.58], [1.5, 1.08], [2.1, 1.23], [2.5, 0.94]], "proposed_paths_that_gave_no_band": 1, "moved_with_spin": false, "rise_in_the_cell's_pressure_from_start_to_top_GPa": -0.31}}, {"cell": 3, "doubts": ["Some of these results are doubtful; see the notes after them."], "solution_energy_eV": {"r²SCAN": 0.84, "PBEsol": 1.1, "RPBE": 1.18}, "barrier_eV": {"r²SCAN": 1.47, "PBEsol": 0.98, "RPBE": 1.1}, "top_over_the_element_eV": {"r²SCAN": 2.31, "PBEsol": 2.09, "RPBE": 2.28}, "end_over_start_eV": {"r²SCAN": 1.33, "PBEsol": 0.79, "RPBE": 1.02}, "log10_of_the_hop's_rate_per_s": {"100 °C": {"r²SCAN": -7.0, "PBEsol": -0.4, "RPBE": -2.0, "spread": 6.6}, "400 °C": {"r²SCAN": 2.1, "PBEsol": 5.8, "RPBE": 4.9, "spread": 3.7}}, "in_r²SCAN": {"start's_distance_from_the_void_Å": 4.8, "at_the_start": {"neighbours": {"N": {"count": 1, "shortest_Å": 2.44, "mean_Å": 2.44}, "Si": {"count": 3, "shortest_Å": 2.77, "mean_Å": 2.83}, "W": {"count": 6, "shortest_Å": 2.73, "mean_Å": 2.93}}, "charge_e": 0.06, "volume_Å³": 20.8, "moment_μB": 0.0, "atoms_near": "N -0.79 -1.55 1.71; W -2.17 1.54 0.61; Si -0.20 -1.11 -2.53; Si 1.33 2.43 -0.39; W 1.96 -1.78 -1.00; W 2.59 0.62 1.00; Si -2.42 -1.01 1.29; W 0.46 2.04 2.16; W 2.10 0.69 -2.05; W -2.32 0.25 -2.13; N 2.95 -1.36 0.71; N -3.41 0.37 -0.40; Si -0.45 -0.91 3.32"}, "host_atoms_displaced_over_1_Å_at_the_start": {"N": 5, "Si": 8, "W": 5}, "rise_in_the_cell's_pressure_on_insertion_GPa": 4.25, "estimated_change_at_a_relaxed_volume_eV": {"solution_energy": -0.35, "barrier": -0.06}, "at_the_top": {"neighbours": {"Si": {"count": 1, "shortest_Å": 2.69, "mean_Å": 2.69}, "W": {"count": 7, "shortest_Å": 2.66, "mean_Å": 2.89}}, "charge_e": -0.23, "volume_Å³": 22.0, "moment_μB": 0.0, "atoms_near": "W -2.46 0.96 -0.32; Si -0.35 -1.79 -1.98; W 2.23 -1.14 1.08; W 2.35 1.40 -0.08; W 1.50 -0.06 -2.50; W -0.48 2.20 -2.08; W -2.43 -1.87 0.00; W 0.53 -3.02 -0.03; Si 0.73 2.67 1.42; N -1.13 -3.04 1.02; N -0.53 -0.90 3.35"}, "moving_most_across_the_top": "Si, 4.9 Å from the guest", "at_the_end": {"neighbours": {"Si": {"count": 1, "shortest_Å": 2.86, "mean_Å": 2.86}, "W": {"count": 7, "shortest_Å": 2.69, "mean_Å": 2.86}}, "charge_e": -0.33, "volume_Å³": 22.1, "moment_μB": 0.0}, "jump_Å": 2.12, "neighbours_left_behind": 6, "other_atoms_that_moved_over_1_Å": ["Si 2.2", "Si 1.6", "Si 1.4", "Si 1.1"], "band": [[0.0, 0.0], [0.0, 0.08], [0.1, 0.03], [0.5, 0.28], [0.8, 0.65], [1.0, 0.8], [1.2, 1.06], [1.7, 1.34], [2.0, 1.42], [2.1, 1.21], [2.1, 1.3]], "band's_warnings": ["neb_end_point"], "other_bands'_tops_eV": ["3.42", "2.33 (unfinished)"], "moved_with_spin": false, "rise_in_the_cell's_pressure_from_start_to_top_GPa": 0.37}, "notes_on_the_results": {"doubts": ["The motion across the top is chiefly that of other atoms, so the barrier of the hopping atom's own step may differ."]}}, {"cell": 3, "took_the_site_of_a_host_atom": "W", "solution_energy_eV": {"r²SCAN": 1.15, "PBEsol": 0.83, "RPBE": 1.0}, "barrier_eV": {"r²SCAN": 2.57, "PBEsol": 2.36, "RPBE": 2.57}, "top_over_the_element_eV": {"r²SCAN": 3.71, "PBEsol": 3.19, "RPBE": 3.57}, "end_over_start_eV": {"r²SCAN": 2.15, "PBEsol": 1.96, "RPBE": 2.16}, "log10_of_the_hop's_rate_per_s": {"100 °C": {"r²SCAN": -21.8, "PBEsol": -18.9, "RPBE": -21.8, "spread": 2.9}, "400 °C": {"r²SCAN": -6.1, "PBEsol": -4.5, "RPBE": -6.1, "spread": 1.6}}, "in_r²SCAN": {"start's_distance_from_the_void_Å": 2.6, "at_the_start": {"neighbours": {"W": {"count": 8, "shortest_Å": 2.61, "mean_Å": 2.83}}, "charge_e": -0.24, "volume_Å³": 20.2, "moment_μB": 0.0}, "host_atoms_displaced_over_1_Å_at_the_start": {"N": 3, "W": 2}, "rise_in_the_cell's_pressure_on_insertion_GPa": 4.62, "estimated_change_at_a_relaxed_volume_eV": {"solution_energy": -0.41, "barrier": 0.07}, "at_the_top": {"neighbours": {"Si": {"count": 1, "shortest_Å": 2.92, "mean_Å": 2.92}, "W": {"count": 10, "shortest_Å": 2.63, "mean_Å": 2.93}}, "charge_e": -0.24, "volume_Å³": 20.1, "moment_μB": 0.0}, "moving_most_across_the_top": "Si, 2.9 Å from the guest", "at_the_end": {"neighbours": {"W": {"count": 10, "shortest_Å": 2.63, "mean_Å": 2.95}}, "charge_e": -0.31, "volume_Å³": 20.6, "moment_μB": 0.0}, "jump_Å": 2.45, "neighbours_left_behind": 4, "other_atoms_that_moved_over_1_Å": ["Si 2.7", "W 2.1"], "band": [[0.0, 0.0], [0.0, 0.37], [0.2, 0.73], [0.2, 0.83], [0.4, 1.47], [0.4, 0.54], [0.8, 0.7], [1.7, 1.56], [2.1], [2.15], [2.5, 2.02]], "other_bands'_tops_eV": ["2.54", "2.53 (to no well)", "4.17 (unfinished)", "2.72 (unfinished)"], "moved_with_spin": false, "rise_in_the_cell's_pressure_from_start_to_top_GPa": -0.41}}], "run_times": ["a search for paths on the learned potential PET-MAD-S 1.6 (111 atoms): 7,793 s on 16 vCPUs (AMD EPYC).", "r²SCAN relaxations and elastic bands in our DFT code, for a guest in a void, 18 runs (110 to 111 atoms): 20 to 169 s each on one H100.", "searches for saddles and their ends with a learned potential, and not DFT, 9 runs (111 atoms): 18 to 119 s each on one shared H100.", "searches for lower electronic states, and single points in r²SCAN, PBEsol and RPBE, in our DFT code, 6 runs (111 atoms): 80 to 102 s each on one H100.", "a search for paths on the learned potential PET-MAD-S 1.6, 4 runs (111 atoms): 1,818 to 1,952 s each on 4 vCPUs (AMD EPYC).", "r²SCAN relaxation of an element's crystal in our DFT code (2 atoms): 18 s on 8 vCPUs (AMD EPYC).", "PBEsol relaxation of an element's crystal in our DFT code (2 atoms): 12 s on 8 vCPUs (AMD EPYC).", "RPBE relaxation of an element's crystal in our DFT code (2 atoms): 16 s on 8 vCPUs (AMD EPYC).", "searches for lower electronic states, and single points in r²SCAN, PBEsol and RPBE, in our DFT code, 3 runs (110 atoms): 29 to 40 s each on one H200."]}